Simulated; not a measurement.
{"material": "amorphous Ge₂₃Se₅₃S₂₄", "nominal_atomic_percent": {"Ge": 23.0, "S": 24.0, "Se": 53.0}, "how_its_cells_were_made": "A learned potential (a NEP) cooled 6 melts of about 100 atoms (starting temperature 1200 K) at 0.7 K/ps, under 0.3 GPa, and another, PET-MAD, annealed them. VASP, in r²SCAN+rVV10 without spin, then relaxed each glass's atoms and volume at 0 K. The melts were cooled under a load, which was chosen to bring six trial glasses near their measured densities. So fast a quench leaves more disorder than a real glass has, and the composition may really crystallise or unmix.", "cell": "Number 5 of 6. One cell's values scatter about the glass's.", "atoms_in_the_cell": {"Ge": 23, "S": 24, "Se": 53}, "structure": {"method": "A learned potential's quench, last relaxed in r²SCAN+rVV10 by our DFT code.", "cubic_cell_side_angstrom": 14.375, "positions_angstrom": {"Ge": [[0.81, 2.35, 0.11], [13.39, 3.01, 5.17], [11.23, 7.77, 12.43], [11.56, 8.38, 4.19], [2.3, 9.64, 8.0], [0.56, 10.86, 10.87], [6.55, 11.12, 6.52], [5.95, 1.09, 2.37], [10.0, 0.71, 8.77], [7.51, 8.79, 8.25], [13.11, 8.44, 1.0], [7.27, 13.86, 13.94], [13.66, 5.34, 13.38], [13.95, 8.46, 6.07], [12.8, 0.74, 2.39], [1.73, 13.09, 13.56], [0.96, 11.43, 1.68], [14.08, 5.28, 7.36], [9.44, 1.72, 0.9], [7.16, 5.79, 9.64], [12.45, 13.26, 9.93], [13.37, 2.07, 8.7], [8.82, 5.09, 13.71]], "S": [[2.74, 7.73, 9.08], [5.36, 0.25, 0.39], [12.86, 11.56, 11.3], [12.28, 4.56, 6.31], [10.06, 9.1, 11.02], [4.57, 12.17, 6.85], [13.47, 7.2, 4.3], [7.6, 12.14, 4.83], [0.4, 10.63, 8.66], [13.72, 7.36, 8.02], [6.35, 9.33, 0.87], [3.89, 3.49, 8.4], [6.44, 5.8, 7.49], [6.51, 7.91, 10.05], [3.07, 8.61, 10.91], [8.43, 1.31, 13.35], [0.69, 4.07, 4.14], [0.59, 1.24, 2.04], [10.86, 9.2, 9.16], [8.01, 1.68, 8.59], [11.2, 2.59, 8.87], [12.68, 9.24, 13.34], [6.8, 12.99, 11.91], [1.5, 5.52, 13.09]], "Se": [[7.88, 11.12, 8.48], [0.08, 4.07, 9.38], [11.29, 9.46, 2.11], [14.21, 1.32, 6.6], [6.58, 5.08, 0.19], [5.88, 12.19, 3.44], [7.65, 4.56, 6.14], [6.17, 8.79, 6.29], [11.37, 0.35, 0.55], [9.58, 7.09, 4.68], [13.97, 12.43, 0.02], [5.43, 6.53, 13.1], [3.19, 1.42, 8.71], [4.59, 8.19, 0.17], [12.41, 12.73, 7.61], [0.92, 9.04, 1.65], [2.31, 12.38, 11.36], [12.74, 13.02, 3.57], [8.42, 12.24, 0.85], [2.17, 1.01, 13.1], [6.59, 14.36, 8.22], [13.17, 3.02, 13.43], [4.06, 11.11, 8.71], [2.1, 4.36, 0.49], [12.95, 6.09, 1.14], [9.68, 7.72, 7.95], [9.31, 11.16, 13.32], [6.15, 4.13, 10.99], [9.44, 7.36, 13.92], [10.42, 13.77, 6.85], [8.29, 0.9, 2.83], [3.09, 12.08, 0.86], [12.09, 9.94, 5.92], [4.94, 0.34, 9.85], [14.14, 0.51, 10.3], [0.58, 12.41, 3.84], [3.9, 4.54, 10.32], [1.82, 9.22, 5.73], [10.28, 13.75, 10.69], [11.7, 2.42, 3.64], [7.25, 10.85, 12.26], [12.49, 6.06, 11.43], [4.86, 14.22, 4.09], [4.46, 3.07, 4.8], [8.24, 6.85, 2.8], [9.93, 4.02, 1.16], [1.08, 8.79, 11.94], [6.68, 8.68, 2.94], [5.06, 3.29, 2.53], [9.28, 3.89, 11.7], [9.5, 5.59, 10.02], [1.62, 4.94, 5.95], [6.43, 2.57, 5.96]]}}, "density": {"method": "The volume that VASP's r²SCAN+rVV10 gave after the learned potential's quench.", "known_error": "It was about 4% under the measured density in 32 chalcogenide glasses and films.", "g_per_cm3": 3.7}, "thermal_conductivity": {"method": "Calculated by the harmonic theory of Allen and Feldman, in r²SCAN+rVV10 without spin, by our plane-wave PAW DFT code. That relaxed the cell's atoms again at its volume, to 0.003 eV/Å, and found its force constants by perturbation theory, at 300 eV and Γ. They were interpolated to 4×4×4 wavevectors, with the long-ranged forces of the Born charges. A mode's diffusivity sums its couplings to the others by the heat flux, and we gave that sum's delta function a Gaussian's standard deviation of 0.47 meV, which is four spacings of the lower half of the modes. The modes have Bose–Einstein statistics, and the structure is frozen at every temperature. Anharmonicity, the long free paths of sound waves, any electrons' heat and a film's interfaces are left out.", "known_error": "It usually reads low, and it failed its check on changes. For about 35 chalcogenide glasses and films at room temperature, it gave a median of about 0.75 of the measured value, and 0.6 to 1.15 for eight in ten. Most bulk selenides read about 0.7, as did Ge₂Sb₂Te₅, the best-measured film, while one laboratory's films and two Te-rich glasses mostly read high. It followed the changes among bulk Ge–Ga–Se glasses, but among like tellurides it did worse than assuming none. Other temperatures are unchecked, and many such glasses soften or crystallise below 600 K.", "at_300_k_w_per_m_k": 0.128, "along_x_y_and_z_at_300_k_w_per_m_k": [0.0918, 0.16, 0.133], "by_temperature_w_per_m_k": {"100 K": 0.114, "150 K": 0.121, "200 K": 0.125, "250 K": 0.127, "300 K": 0.128, "400 K": 0.129, "500 K": 0.13, "600 K": 0.13}}, "dielectric_response": {"method": "Perturbation theory in r²SCAN+rVV10 by our DFT code, on one shifted k-point, with the ions' part from the harmonic modes at Γ. One soft mode can dominate that part in a cell.", "known_error": "These weren't checked against measurements, and defect levels in a quenched cell's gap can inflate them. In 99 chalcogenide cells the electronic constant was a median 6% above that of a method in VASP, and the static one 9%.", "electronic_dielectric_constant": 5.62, "static_dielectric_constant": 7.07, "mean_born_charges_e": {"Ge": 2.42, "S": -1.02, "Se": -0.59}}, "run_times": ["r²SCAN+rVV10 relaxation, perturbation theory with a field and Allen–Feldman sums in our DFT code (100 atoms): 1,031 s on 16 vCPUs (AMD EPYC)."]}